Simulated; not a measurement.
{"formula": "CaAuBi", "space_group": "F-43m", "property": "dilute substitutional solute", "of": {"solute": "Co"}, "method": {"name": "r²SCAN+rVV10 supercell, relaxed in a fixed cell and corrected for its strain", "program": "dft", "known_error": "In pure non-magnetic metals, plain r²SCAN missed 22 measured heats of solution by 0.13 eV on average and up to 0.5, 32 changes of volume by 0.6 Å³ and up to 3.8, with transition metals' the worst, and 18 bindings with a vacancy by 0.07 eV and up to 0.2, and all three heats at saturation were 0.3 to 0.7 eV too high; no compound was checked."}, "notes": ["One atom of Co took the place of one of Au or Ca or Bi in a supercell of 48 atoms that repeats every 11.9 Å, and the atoms were relaxed in the fixed cell. Each of three unlike sites was calculated.", "The values leave out spin–orbit coupling."], "caution": "Some of these results are doubtful; see the notes after them.", "values": {"replaces": "Au", "heat_of_solution_from_its_element_eV": 1.19, "chemical_potential_of_the_replaced_atom_for_that_heat_from_its_element_eV": -0.51, "heat_of_solution_at_saturation_eV": 1.19, "change_of_volume_Å3_per_solute_atom": -7.4, "solute_moment_μB": 1.8}, "structure": {"cell": {"a": 6.866}, "sites": [["Ca", "4a", 0, 0, 0], ["Au", "4c", 0.25, 0.25, 0.25], ["Bi", "4b", 0.5, 0.5, 0.5]], "relaxed_in": "r²SCAN+rVV10", "starting_structure": "a measured one from the Crystallography Open Database"}, "ground_state": {"method": "r²SCAN+rVV10", "program": "dft", "energy_above_hull_meV_per_atom": 0, "magnetic_order": "none"}, "notes_on_the_results": {"notes": ["Those differ slightly, which adds to the error of any difference between the runs, and can by itself fail a check.", "Its heat of solution on Au is 1.19 eV, counted from ferromagnetic fcc Co (space group Fm-3m, lower in r²SCAN+rVV10 than its usual form). That is for the growth of the host that favours the solute most, with a chemical potential, counted from the element at 0 K, of −0.51 eV for Au, in equilibrium with solid CaBi₂ from the Materials Project and solid Ca₁₁Bi₁₀ from the Materials Project. The heat would be 1.61 eV on Ca and 2.50 eV on Bi, in the growth that favours each. So those differences needn't be site preferences. The Co prefers the site of Au to that of Ca by 0.93 eV where the host is grown poorest in Au, the site of Ca to that of Au by 0.05 eV where it is poorest in Ca, and the site of Au to that of Ca by 1.14 eV where it is poorest in Bi. None of the compounds of Co that were calculated would form first in that growth, so the heat at saturation is the same. The higher the heat at saturation, the less dissolves. r²SCAN puts the magnetic metal Co too low in energy beside many of its compounds, so a heat that is counted from it may be some tenths of an eV too high, above all where the solute loses its moment.", "With the Co on Au, relaxing moves the nearest atoms: 4 Ca by 0.01 Å outwards on average; 4 Bi by 0.12 Å inwards. The Co ends 0.08 Å off the site, and as nearest neighbours has 4 Bi at 2.79 to 2.88 Å and 4 Ca at 2.97 to 3.00 Å. By the cell's stress and the host's bulk modulus, each atom of Co would shrink the crystal by 7.4 Å³, or 28% of a mean atom's volume. The Co has a moment of 1.78 μB. A real solute's may fluctuate or be screened, which this calculation can't show, and its size and heat depend on it. The cell has a net moment of 1.82 μB, along the solute's.", "On Ca the Co would change the volume by −13.0 Å³, ends 0.74 Å off the site, has a moment of 2.02 μB, and has 4 Au at 2.70 to 2.88 Å and 3 Bi at 3.06 Å.", "With the Co on Bi, a check fails. It seems to shift the Fermi level of so small a supercell, which can make its energy far too high. That bears only on a much dearer site's figure.", "No site between the atoms was calculated. Each cell was relaxed again after the Co had been pushed 0.3 Å off its place, so that no symmetry could hold it. That lowered the cell's energy by 0.24 eV for the lone Co on Au and 0.22 eV for the lone Co on Ca, and the results above are for those forms. That relaxation also gained 0.02 eV for the lone Co on Bi, but a later run or check failed there, so the results above leave that out. A lower form may still have been missed. Zero-point motion and the entropy of vibrations are left out.", "The remaining notes are on the crystal's structure and ground state.", "Learned potentials relaxed some other structures of this formula and put them higher, and DFT didn't calculate them, so one may still be lower."]}, "run_times": {"this_property": ["Choice of a supercell: 4 s on 16 vCPUs (AMD EPYC).", "r²SCAN+rVV10 single point, 3 runs (3 atoms, 2,000 k-points): 8 to 9 s each on 4 vCPUs (AMD EPYC), summing to 25 s.", "r²SCAN+rVV10 single point, 10 runs (48 atoms, spin-polarised): from 49 s (3×3×3 k-mesh) to 19 min (5×5×5 k-mesh) on 16 vCPUs (AMD EPYC), summing to 72 min.", "r²SCAN+rVV10 relaxation in a fixed cell, 15 runs (48 atoms, 3×3×3 k-mesh): from 28 s (4 steps) to 28 min (spin-polarised, 10 steps) on 16 vCPUs (AMD EPYC), summing to 59 min.", "r²SCAN+rVV10 single point, 2 runs (48 atoms, spin-polarised): 2.5 min (3×3×3 k-mesh) and 9.2 min (5×5×5 k-mesh) on 16 vCPUs (AMD EPYC).", "r²SCAN+rVV10 relaxation in a fixed cell (48 atoms, 3×3×3 k-mesh, spin-polarised, 3 steps): 8.1 min on 16 vCPUs (AMD EPYC).", "Together these used 40 vCPU-hours.", "Its runs, timed or not, include those on the perfect crystal, but not any shared ones behind its elements' energies and its competing phases."]}}